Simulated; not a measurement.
{"formula": "La6PSe2S3", "space_group": "C2/m", "property": "relaxed structure and formation energy", "method": {"name": "r²SCAN+rVV10", "program": "dft"}, "notes": ["A learned potential took the relaxation's first steps, and DFT finished it. No distortion of lower symmetry was looked for, except any that an order of spins or orbitals brings, so the crystal may be unstable against one.", "The hull is built from a list of measured and predicted phases of these elements, in the same method. Most of those were relaxed by a learned potential and then loosely by DFT, which in a few left the potential's cell as it was.", "The states at the Fermi level are averaged over about 0.1 eV.", "A label such as La1 counts that element's sites, in the structure's order.", "The formation energy is relative to double hcp La, black P (measured enthalpies usually start from red P or else from white P, which lies higher), trigonal Se and orthorhombic S₈.", "Our list of phases has no other structure of this formula, so none was compared."], "structure": {"cell": {"a": 18.384, "b": 4.219, "c": 8.442, "beta": 103.16}, "sites": [["La", "4i", 0.1623, 0, 0.5922], ["La", "4i", 0.1649, 0, 0.0733], ["La", "4i", 0.4972, 0, 0.2454], ["P", "2a", 0, 0, 0], ["Se", "4i", 0.3323, 0, 0.6645], ["S", "2c", 0, 0, 0.5], ["S", "4i", 0.3323, 0, 0.1662]], "relaxed_in": "r²SCAN+rVV10", "before_relaxation": {"source": "a calculated one from the Alexandria database", "space_group": "C2/m", "cell": {"a": 18.413, "b": 4.215, "c": 8.495, "beta": 103.09}, "sites": [["La", "4i", 0.1622, 0, 0.5926], ["La", "4i", 0.1646, 0, 0.0724], ["La", "4i", 0.4972, 0, 0.2446], ["P", "2a", 0, 0, 0], ["Se", "4i", 0.3324, 0, 0.6647], ["S", "2c", 0, 0, 0.5], ["S", "4i", 0.3324, 0, 0.1663]]}}, "values": {"formation_energy_eV_per_atom": -2.317, "energy_above_hull_meV_per_atom": 10, "cohesive_energy_eV_per_atom": 5.95, "band_gap_eV": 0.0, "states_at_fermi_level_per_eV_per_atom": 0.5, "unenhanced_sommerfeld_coefficient_mJ_per_K2_per_mol_of_atoms": 1.17, "density_g_per_cm3": 5.83, "volume_Å3_per_atom": 26.56, "magnetic_order": "none", "dimensions_of_bonding": 3, "is_polar": false, "nearest_neighbours_Å": {"La–S": 2.91, "La–P": 2.95, "La–Se": 3.04}, "neighbours": {"La1": "3 S (1 at 2.91 and 2 at 2.92 Å) and 3 Se (2 at 3.04 and 1 at 3.05 Å) [LaS₃Se₃ octahedron, angles 87 to 93°]", "La2": "3 S (2 at 2.93 and 1 at 3.00 Å), 1 P at 2.95 Å and 2 Se at 3.05 Å [LaS₃PSe₂ octahedron]", "La3": "3 S (1 at 2.95 and 2 at 3.00 Å), 2 P at 2.96 Å and 1 Se at 3.05 Å [LaS₃P₂Se octahedron]", "P": "6 La (2 at 2.95 and 4 at 2.96 Å)", "Se": "6 La (2 at 3.04 and 4 at 3.05 Å)", "S1": "6 La (2 at 2.91 and 4 at 3.00 Å)", "S2": "6 La at 2.92 to 3.00 Å"}, "lowest_mixture_of_other_formulas": [{"formula": "LaS", "space_group": "Fm-3m", "share_of_atoms": 0.5, "formation_energy_eV_per_atom": -2.466, "structure_is_from": "the Materials Project"}, {"formula": "La3PSe2", "space_group": "C2/m", "share_of_atoms": 0.5, "formation_energy_eV_per_atom": -2.187, "structure_is_by_analogy": true}], "energy_above_that_mixture_meV_per_atom": 10}, "notes_on_the_results": {"notes": ["Through its 3 Se and 3 S, La1 shares edges with 12 La, and corners with 6 La (La–S/Se–La 177 to 180°). Through its 1 P, 2 Se and 3 S, La2 shares edges with 12 La, and corners with 6 La (La–S/P/Se–La 177 to 180°). Through its 2 P, 1 Se and 3 S, La3 shares edges with 12 La, and corners with 6 La (La–P/S/Se–La 177 to 180°).", "No lower state came from starting with parallel spins."], "on_the_method": {"known_error": "On compounds with a large volume per atom in our tests, it missed measured formation enthalpies by 0.06 eV per atom and volumes by 1.7% on average. Its competing phases and elements may have used any of our builds. Put on one zero, their energies agreed within 0.13 meV per atom in nine of ten, but about one magnetic run in fifty ended in another state."}}, "run_times": {"relaxation_and_ground_state": ["The learned potential PET-MAD, first guess at the structure, which DFT may not use (12 atoms): 9 s on 4 vCPUs (Intel Xeon).", "r²SCAN+rVV10 single point (12 atoms, 36 k-points, spin-polarised): 21 s on 4 vCPUs (AMD EPYC).", "r²SCAN+rVV10 single point, 4 runs (12 atoms): from 7 s (120 k-points, light settings) to 16 s (288 k-points) on 16 vCPUs (AMD EPYC), summing to 48 s.", "r²SCAN+rVV10 relaxation (12 atoms, 135 k-points, 4 steps): 16 s on 16 vCPUs (AMD EPYC).", "r²SCAN+rVV10 single point with band energies (12 atoms, 160 k-points, bands at 225 k-points): 21 s on 16 vCPUs (AMD EPYC).", "Together these used 25 vCPU-minutes."]}}